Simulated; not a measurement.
{"formula": "Hf2V4Zn3C3", "space_group": "C2/c", "property": "magnetic ground state among collinear orders", "method": {"name": "r²SCAN", "program": "dft", "known_error": "On metals of V to Ni other than oxides and halides in our tests, it told rightly whether a magnet has a net moment or is an antiferromagnet in 82 of 96, made strong magnets' net moments 14% too large on average, and gave moments to 13 of 22 that have no magnetic order. Its competing phases and elements may have used any of our builds. Put on one zero, their energies agreed within 0.13 meV per atom in nine of ten, but about one magnetic run in fifty ended in another state."}, "notes": ["The moments are spins alone, and a site's is that within a sphere whose radius is about 0.4 of its atom's shortest bond.", "A label such as V1 counts that element's sites, in the structure's order.", "The values with spin–orbit coupling rest on a further run, with no atom moved and the spins started along c. All the others leave it out."], "caution": "Some of these results are doubtful; see the notes after them.", "values": {"magnetic_order": "ferromagnetic", "kind_of_order_is_decided_in_this_method": false, "net_moment_μB_per_formula_unit": 0.86, "magnetisation_T": 0.066, "site_moments_μB": {"Hf": 0.05, "V1": 0.1, "V2": 0.09}, "spin_polarisation_at_fermi_level_percent": -5, "with_spin_orbit": {"net_spin_moment_μB_per_formula_unit": 0.89}, "without_it_on_the_same_k_points": {"net_spin_moment_μB_per_formula_unit": 0.9}, "list_of_orders": [{"order": "parallel spins", "energy_meV_per_magnetic_atom": 0}, {"order": "no moments", "energy_meV_per_magnetic_atom": 3.8}]}, "structure": {"cell": {"a": 9.023, "b": 5.202, "c": 13.388, "beta": 103.2}, "sites": [["Hf", "8f", 0.0418, 0.0802, 0.8876], ["V", "8f", 0.1096, 0.4076, 0.0772], ["V", "8f", 0.2282, 0.4211, 0.4228], ["Zn", "4e", 0, 0.4336, 0.25], ["Zn", "8f", 0.2425, 0.1577, 0.2519], ["C", "4c", 0.25, 0.25, 0], ["C", "8f", 0.0851, 0.2553, 0.4999]], "relaxed_in": "r²SCAN", "starting_structure": "a calculated one from the Open Quantum Materials Database"}, "ground_state": {"method": "r²SCAN", "program": "dft", "energy_above_hull_meV_per_atom": 0}, "notes_on_the_results": {"notes": ["By their coarse meshes of k-points, the list's energies can be several meV off.", "The polarisation is averaged over about 0.1 eV, and is negative since it favours the minority spin.", "The magnetic order is undecided, since the lowest states are too close to rank with confidence. One of them has no moments, and the values are for another. DFT often gives a metal weak moments that the real one lacks, so this one's may not be real.", "No state is clearly lower than this one, of those found from eight collinear starts. The list's distances and energies, per Hf or V atom, are from rougher runs with fewer k-points, on the structure relaxed from parallel spins. With the two compared states relaxed and with the full k-points, the best other state lies 3.7 meV per Hf or V atom higher. One rougher run, whose opposed spins are slight within the atomic spheres, ended 1.6 meV per Hf or V atom above parallel spins, and isn't counted among the other states."]}}